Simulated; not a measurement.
{"film": "amorphous Y₂Si₂O₇", "guest": "Y", "charge": "+3", "method": "Plane-wave PAW DFT in our DFT code, at Γ, in fixed periodic cells with one added atom of the guest. Many starts were proposed by a learned potential, and r²SCAN found every structure here, with a cutoff of 330 eV, coarse grids and a held total spin. Energies are single points at those structures, with a free spin and the program's search for lower electronic states, in r²SCAN, r²SCAN+rVV10 and PBEsol at 570 eV, and in HSE06 and DD-PBE0 at 510 eV. (The cutoffs are smooth, and the program's warnings quote their upper ends, 10% higher.) Another method may prefer another site, spin or path than r²SCAN's. DD-PBE0 is PBE0 with 1/ε∞ of exact exchange, here 0.32. A full shell with a wide gap was tested for a magnetic state only in r²SCAN. There is no spin–orbit coupling, and no thermal or zero-point term. A cell's highest filled and lowest empty Kohn–Sham levels are given where they lie at the guest, shifted for its images, which can put them outside the gap.", "cells": "The film is modelled by 5 periodic cells, with no surface, which were chosen from 8 for a low energy and a wide gap. They were quenched from the melt, with springs to keep hot anions from pairing: 5 by the learned potential NEP89, under 1 GPa, at a median of about 9 K/ps. The learned potential PET-MAD-S 1.6 then annealed each briefly and kept whichever of 210 or more local disturbances lowered it, and r²SCAN+rVV10 relaxed it to zero stress. This record uses 2 of them.", "check_against_measurements": "This film and charge haven't been checked. In the method's main check, which it missed, singly charged ions' barriers in SiO₂ and As₂Se₃ were about a quarter too low. Six looser comparisons were from 56% too low to 31% too high, and four disputed or doubtful measurements were missed by factors of 2 to 9.", "known_errors": "Cells' barriers scatter by a median 21% of their mean. A missed chain leaves a barrier too high, and a missed site too low. Searched twice as hard from another seed, 11 barriers under 2.8 eV moved by a mean of 7% (37% at worst). Higher ones are usually too high: 11 moved by a mean of 12% (39% at worst), mostly downwards. The RPA, at r²SCAN's structures, differed from 113 full shells' barriers by a mean of 4%, and VASP's r²SCAN from 14 barriers by 1%. In cells four times as large, 9 barriers at charge +1 moved by a mean of 1.4%, and 3 other saddles weren't found again. Real films have rarer and deeper traps, and other defects, than a few small cells do.", "film_alone": {"atoms_in_a_cell": {"O": 70, "Si": 20, "Y": 20}, "density_g_per_cm3": 4.04, "r²SCAN_permittivity_at_Γ_as_a_median_of_three_cells": {"static": 10.99, "optical": 3.09}, "gap_at_Γ_eV": {"r²SCAN": 4.9, "r²SCAN+rVV10": 4.79, "PBEsol": 4.26, "HSE06": 6.02, "DD-PBE0": 7.46}}, "definitions": "A cell's barrier is the highest top on the lowest chain of hops found that takes the guest from its lowest site to a site at least 10 Å away, and counts from the lowest site. The search, in r²SCAN, pulled the guest from the low sites in many directions, ran elastic bands between some of them, converged the saddles that mattered, and relaxed to both sides of each. The other methods were run only at the first site and r²SCAN's one or two highest tops, so they can miss their own highest. It's that atom's own barrier, with no field and no other defect. The charge is the whole cell's, and the barrier has no correction for its images. The film's strain energy is that of its atoms as they stand, with the guest taken away, over the untouched film. Its lasting change compares the last site with the first, each emptied and relaxed. Two of the film's atoms count as bonded up to 0.33 Å over their covalent radii's sum, unless both are Si, Ge, B or P and they share two or more N, O or C neighbours. A bond is listed as broken or made only if their distance also changes by over 0.5 Å, and a metal's contacts with metals, Si or Ge aren't listed.", "this_charge's_mean_energy_over_the_stablest_at_mid-gap_eV": {"r²SCAN": 0.0, "HSE06": 0.0}, "mean_barrier_eV": {"r²SCAN": 4.51, "r²SCAN+rVV10": 4.53, "PBEsol": 4.04, "HSE06": 4.37, "DD-PBE0": 4.39}, "methods_spread_percent_of_r²SCAN's": 11, "methods_agree_on_the_cells'_order": true, "rates": {"about": "log₁₀ of the rate a second of such a move, from each method's mean barrier, with an assumed prefactor of 10¹³ a second, no field, and the film and the charge unchanged. An error of 0.2 eV is 1.5 powers of ten at 400 °C.", "100 °C": {"r²SCAN": -47.9, "r²SCAN+rVV10": -48.2, "PBEsol": -41.6, "HSE06": -46.0, "DD-PBE0": -46.3, "r²SCAN's_slowest_and_fastest_cells": [-48.8, -47.1]}, "400 °C": {"r²SCAN": -20.8, "r²SCAN+rVV10": -20.9, "PBEsol": -17.2, "HSE06": -19.7, "DD-PBE0": -19.9, "r²SCAN's_slowest_and_fastest_cells": [-21.3, -20.3]}}, "by_cell": {"cell 1": {"search": "17 paths that a learned potential proposed, 442 pulls (11 of them drawing together atoms of the film that had lost a bond) and 12 bands met 277 sites and 82 converged saddles, in 25,160 force calls, of which the last 7,293 gained little or nothing. It had gone on from a lower site that was found after it first ended.", "barrier_eV": {"r²SCAN": 4.58, "r²SCAN+rVV10": 4.57, "PBEsol": 4.18, "HSE06": 4.61, "DD-PBE0": 4.65}, "r²SCAN": {"lowest_site": {"film's_bonds_changed": {"broken": {"Y–O": 9, "Si–O": 1}, "made": {"Y–O": 5, "Si–O": 1}}, "neighbours_Å": "O 2.11, O 2.22, O 2.23, O 2.31, O 2.33, O 2.59", "guest's_Bader_charge_e": 2.23, "cell's_moment_μB": 0, "film's_strain_energy_eV": 4.62, "atoms_within_3.6_Å_of_the_guest_xyz": "O 2.02 0.29 -0.54; O -0.42 0.45 -2.14; O -0.61 -1.06 1.86; O 0.98 -2.08 -0.26; O 0.13 2.33 0.02; O -2.24 1.25 0.35; Si -1.47 2.60 -0.13; O 2.46 0.09 2.14; Y -2.49 0.24 2.36; Y 2.30 2.46 -0.77; Si 0.62 -3.09 -1.49; Y 3.10 -1.51 0.63; Si -1.08 1.74 -2.84; O -0.64 1.22 3.22; Y -1.37 -3.14 1.00; Y 2.46 -0.63 -2.52"}, "highest_top": {"distance_from_the_lowest_site_Å": 8.9, "film's_bonds_changed_since_then": {"broken": {"Y–O": 15, "Si–O": 1}, "made": {"Y–O": 14, "Si–O": 1}}, "neighbours_Å": "O 2.16, O 2.17, O 2.40, O 2.43, O 2.54, O 2.58, O 2.61, Y 2.90", "guest's_Bader_charge_e": 2.27, "cell's_moment_μB": 0, "lowest_empty_level": {"over_the_film's_valence_edge_eV": 3.39, "share_on_the_guest": 0.36}, "film's_strain_energy_eV": 6.62, "atoms_within_3.6_Å_of_the_guest_xyz": "O 0.02 1.69 -1.34; O 0.09 1.13 1.84; O 1.00 -1.42 1.66; O -1.59 -1.81 0.29; O 0.06 -2.03 -1.52; O -2.22 0.45 -1.25; O 1.67 -0.09 -2.00; Y -0.51 -0.08 -2.86; Si -1.28 -2.77 -1.02; Si -0.93 2.25 2.49; Y 2.13 0.63 2.69; Si -2.44 -1.84 1.70; O -2.89 -0.32 1.95; Y -3.29 1.28 0.44; O -1.83 2.78 1.26; Si 0.22 -1.85 3.05"}, "hops": [{"top_eV": 2.09, "neighbours_at_the_top_Å": "O 2.12, O 2.18, O 2.21, O 2.31, O 2.45, O 2.56", "next_site_eV": 0.89, "neighbours_there_Å": "O 2.21, O 2.23, O 2.27, O 2.29, O 2.33, O 2.63, O 2.83", "guest_moves_Å": 0.3, "film's_largest_move_Å": 1.3}, {"top_eV": 3.73, "neighbours_at_the_top_Å": "O 2.05, O 2.15, O 2.21, O 2.52, O 2.58, O 2.65, O 2.83", "next_site_eV": 2.35, "neighbours_there_Å": "O 2.07, O 2.17, O 2.17, O 2.20, O 2.27, O 2.64", "guest_moves_Å": 3.8, "film's_largest_move_Å": 3.0, "lesser_sites_passed": 2}, {"top_eV": 3.38, "neighbours_at_the_top_Å": "O 2.09, O 2.13, O 2.15, O 2.35, O 2.63, O 2.73, O 2.76", "next_site_eV": 1.82, "neighbours_there_Å": "O 2.11, O 2.26, O 2.30, O 2.32, O 2.42, O 2.89", "guest_moves_Å": 2.4, "film's_largest_move_Å": 1.6, "lesser_sites_passed": 3}, {"top_eV": 2.74, "neighbours_at_the_top_Å": "O 2.19, O 2.23, O 2.29, O 2.34, O 2.35, O 2.81", "next_site_eV": 1.44, "neighbours_there_Å": "O 2.29, O 2.29, O 2.30, O 2.36, O 2.43, O 2.60, O 2.66, O 3.08", "guest_moves_Å": 3.8, "film's_largest_move_Å": 1.2, "lesser_sites_passed": 3}, {"top_eV": 2.21, "neighbours_at_the_top_Å": "O 2.24, O 2.29, O 2.30, O 2.36, O 2.40, O 2.54, O 2.75", "next_site_eV": 0.97, "neighbours_there_Å": "O 2.19, O 2.30, O 2.31, O 2.36, O 2.37, O 2.51, O 2.76", "guest_moves_Å": 0.1, "film's_largest_move_Å": 1.0}, {"top_eV": 4.58, "neighbours_at_the_top_Å": "O 2.16, O 2.17, O 2.40, O 2.43, O 2.54, O 2.58, O 2.61, Y 2.90", "next_site_eV": 1.21, "neighbours_there_Å": "O 2.26, O 2.26, O 2.28, O 2.28, O 2.44, O 2.53, O 2.71", "guest_moves_Å": 7.3, "film's_largest_move_Å": 4.3, "lesser_sites_passed": 9}], "film's_bonds_changed_at_the_end": {"broken": {"Y–O": 16, "Si–O": 1}, "made": {"Y–O": 17, "Si–O": 1}}, "lasting_change_in_the_film_eV": 1.11}}, "cell 2": {"search": "7 paths that a learned potential proposed, 292 pulls (36 of them drawing together atoms of the film that had lost a bond) and 13 bands met 233 sites and 40 converged saddles, in 18,257 force calls, of which the last 8,193 gained little or nothing.", "barrier_eV": {"r²SCAN": 4.45, "r²SCAN+rVV10": 4.49, "PBEsol": 3.9, "HSE06": 4.13, "DD-PBE0": 4.13}, "r²SCAN": {"lowest_site": {"film's_bonds_changed": {"broken": {"Y–O": 36, "Si–O": 2}, "made": {"Y–O": 42, "Si–O": 2}}, "neighbours_Å": "O 2.18, O 2.21, O 2.32, O 2.46, O 2.48, O 2.56, O 2.82, O 2.97", "guest's_Bader_charge_e": 2.29, "cell's_moment_μB": 0, "film's_strain_energy_eV": 5.16, "atoms_within_3.6_Å_of_the_guest_xyz": "O -0.62 -0.70 1.97; O -1.95 -0.98 -0.34; O 0.31 -2.28 -0.26; O 1.20 2.04 -0.67; O 0.95 -0.72 -2.17; O -2.03 1.52 0.37; O 1.50 1.47 1.87; O 2.94 0.42 -0.03; Si -2.98 0.16 0.10; Si 1.19 -2.26 -1.61; Si 2.34 1.87 0.51; Y -1.57 -3.10 0.60; Si -0.95 -0.15 3.44"}, "highest_top": {"distance_from_the_lowest_site_Å": 8.5, "film's_bonds_changed_since_then": {"broken": {"Y–O": 36, "Si–O": 3}, "made": {"Y–O": 28, "Si–O": 4}}, "neighbours_Å": "O 2.08, O 2.21, O 2.25, O 2.36, O 2.42, O 2.46, O 3.08", "guest's_Bader_charge_e": 2.22, "cell's_moment_μB": 0, "lowest_empty_level": {"over_the_film's_valence_edge_eV": 3.2, "share_on_the_guest": 0.32}, "film's_strain_energy_eV": 5.92, "atoms_within_3.6_Å_of_the_guest_xyz": "O 2.05 0.08 0.35; O -0.29 1.15 1.86; O 0.70 -2.11 -0.39; O -2.28 0.48 0.35; O -1.16 0.96 -1.90; O -1.61 -1.43 -1.19; Si -2.37 0.05 -1.27; Si -0.24 -2.26 -1.71; Si -1.93 1.11 1.90; Si 2.56 1.54 0.70; O 0.39 -1.68 2.56; O 0.51 -1.38 -2.86; Y 2.24 -2.20 1.24; O 0.23 3.40 -0.68; O 1.81 2.35 1.92"}, "hops": [{"top_eV": 3.89, "neighbours_at_the_top_Å": "O 2.07, O 2.18, O 2.23, O 2.32, O 2.41, O 2.48", "next_site_eV": 1.58, "neighbours_there_Å": "O 2.15, O 2.17, O 2.25, O 2.35, O 2.50, O 2.55, O 2.81, O 3.05", "guest_moves_Å": 4.3, "film's_largest_move_Å": 1.9, "lesser_sites_passed": 4}, {"top_eV": 3.11, "neighbours_at_the_top_Å": "O 2.20, O 2.21, O 2.25, O 2.32, O 2.40, O 2.46, O 2.71, O 3.07", "next_site_eV": 1.41, "neighbours_there_Å": "O 2.19, O 2.26, O 2.26, O 2.34, O 2.34, O 2.54, O 2.62, O 3.04", "guest_moves_Å": 2.0, "film's_largest_move_Å": 3.1, "lesser_sites_passed": 7}, {"top_eV": 2.6, "neighbours_at_the_top_Å": "O 2.11, O 2.18, O 2.26, O 2.28, O 2.54, O 2.85, O 2.98, O 3.06", "next_site_eV": 0.52, "neighbours_there_Å": "O 2.24, O 2.29, O 2.29, O 2.30, O 2.37, O 2.38, O 2.40", "guest_moves_Å": 2.6, "film's_largest_move_Å": 1.6, "lesser_sites_passed": 1}, {"top_eV": 1.51, "neighbours_at_the_top_Å": "O 2.19, O 2.22, O 2.25, O 2.33, O 2.50, O 2.80, O 2.87, O 2.89, O 3.08", "next_site_eV": 0.45, "neighbours_there_Å": "O 2.23, O 2.26, O 2.32, O 2.35, O 2.35, O 2.42, O 2.42", "guest_moves_Å": 1.8, "film's_largest_move_Å": 1.5}, {"top_eV": 3.89, "top_is": "the highest point of a pull or a band, as no saddle converged", "neighbours_at_the_top_Å": "O 2.12, O 2.19, O 2.21, O 2.25, O 2.37, O 2.65, O 2.94", "next_site_eV": 0.23, "neighbours_there_Å": "O 2.18, O 2.22, O 2.28, O 2.33, O 2.37, O 2.59, O 2.76", "guest_moves_Å": 0.5, "film's_largest_move_Å": 2.2, "lesser_sites_passed": 2}, {"top_eV": 4.45, "neighbours_at_the_top_Å": "O 2.08, O 2.21, O 2.25, O 2.36, O 2.42, O 2.46, O 3.08", "next_site_eV": 3.25, "neighbours_there_Å": "O 2.21, O 2.24, O 2.30, O 2.35, O 2.40, O 2.48, O 2.53", "guest_moves_Å": 6.8, "film's_largest_move_Å": 2.2, "lesser_sites_passed": 5}], "film's_bonds_changed_at_the_end": {"broken": {"Y–O": 34, "Si–O": 2}, "made": {"Y–O": 31, "Si–O": 5}}, "lasting_change_in_the_film_eV": -0.54}}}, "doubts": ["Some of these results are doubtful; see the notes after them."], "notes_on_the_results": {"doubts": ["In cell 1 the guest leaves the film damaged, so a lower way probably exists, which may be a collective one."]}, "run_times": ["further relaxations at one charge, in r²SCAN at the searches' cutoff, in our DFT code, 2 runs (111 atoms): 56 to 58 s each on one H100.", "a stretch of the search for hops, in r²SCAN at the searches' cutoff, in our DFT code, 6 runs (111 atoms): 294 to 1,285 s each on one H100.", "searches for saddles and their ends with a learned potential, and not DFT, 6 runs (111 atoms): 556 to 747 s each on one shared H100.", "saddles from proposed paths, in r²SCAN at the searches' cutoff, in our DFT code, 3 runs (111 atoms): 117 to 175 s each on one H100.", "relaxations of the film with the guest taken out, in r²SCAN at the searches' cutoff, in our DFT code, 3 runs (110 atoms): 222 to 418 s each on 4 vCPUs (AMD EPYC 9755).", "single points in r²SCAN, with the search for lower states, in our DFT code, 9 runs (110 to 111 atoms): 155 to 616 s each on 8 vCPUs (AMD EPYC 9755).", "single points in r²SCAN, then r²SCAN+rVV10, then PBEsol, with the search for lower states, in our DFT code, 4 runs (111 atoms): 139 to 178 s each on 8 vCPUs (AMD EPYC 9755).", "single points in HSE06, then DD-PBE0, with the search for lower states, in our DFT code, 4 runs (111 atoms): 15 to 27 s each on one H100.", "bands that could complete a lower chain, in r²SCAN at the searches' cutoff, in our DFT code (111 atoms): 27 s on one H100."]}